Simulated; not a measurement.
{"case": "In in place of Ga at the interface of ErAs(001) on GaAs(001), ending in As", "method": "The results below are calculated by density functional theory, and not measured. Each follows the name of its functional. The learned potential PET-MAD relaxed 74 starting structures. From its lowest, r²SCAN in our DFT code (PAW, 500 eV, Gaussian smearing of 0.1 eV) relaxed 6 to 0.02 eV/Å on a shifted 3×3 k-mesh, and gave the listed sites' values on 5×5. The slab has a dipole correction. Its two ends are held, at the distance that PET-MAD's relaxation or else the clean cell gave, unless r²SCAN's stress across it was over 0.3 GPa and so reset that. HSE06, also in our DFT code, ran on the whole cell at r²SCAN's structures. Its value is its difference from r²SCAN on 2×2, added to r²SCAN's. Band edges are the bulk crystal's in the same functional, placed in the cell by the potential at its atoms. For the lower density, only each region's lowest site, and any undistorted rival of a distorted one, were relaxed again by r²SCAN in a wider cell, with spin where they had it and values on 3×3. The meshes leave a change of under about 0.03 eV between the densities unresolved. Er is trivalent, with its 4f shell in the core, and PET-MAD was given Y in its place. A site has spin only where a moment is given. Nothing has spin–orbit coupling.", "check_against_measurements": "Too few measurements were found to check this method on compounds: r²SCAN missed 5 measured shifts of the barrier, all but one by hydrogen at an unknown density, by 0.06 eV (root mean square), against 0.14 eV for guessing no change. At contacts on Si and Ge the same method failed its checks of both segregation energies and shifts. No measurement tested a segregation or partition energy at a contact on a compound, which site is lowest, the barriers themselves, or any value in HSE06 or at the lower density.", "numerical_checks": "In 24 cases at contacts, r²SCAN single points in VASP came within 0.08 eV of our DFT code's for one segregation energy each and any shift, and a finer k-mesh moved those by up to 0.04 eV. A longer search found no lower site for that energy but for a form of Se in Si that only a dense sheet can take. A slab thinner by a fifth moved four dopants' energies at one contact by up to 0.07 eV from the semiconductor's interior and 0.13 eV from the metal's.", "limits": "This is one ordered interface at 0 K, with one dopant atom in each cell. It has no steps, dislocations, vacancies, clusters or second phases, which can dominate a real sample, and nothing tests whether so much of the dopant would dissolve.", "interface": "Calculated figures here are r²SCAN's, unless another method is named. ErAs (rock salt, space group Fm-3m, with a = 5.74 Å before straining) is laid with its (001) face on GaAs(001), and its [1 0 0] direction along the semiconductor's [1 0 0]. The semiconductor has r²SCAN's own lattice, and the contact is strained to fit it, by −1.3% both along that direction and across it. That leaves it under a mean compression of 2.3 GPa, which a relaxed film lacks. That stress raises a dopant's energy inside the contact by about 0.07 eV for each 5 Å³ that it adds, and does the opposite for one that shrinks the crystal. The GaAs ends in a plane of 4 As, with 2 bonds between those atoms. The next plane has 4 Er and 4 As, and the one over it 4 Er and 4 As. The bonds from the semiconductor to the contact, up to 1.2 times the sum of the covalent radii, are 4 As–Er of 2.95 Å. The slab has 28 Å of the semiconductor under 14 Å of the contact. The contact's far face is held on the strained crystal's sites, and is bare. Hydrogen closes 6 of the 8 bonds of the semiconductor's far face, and lone pairs fill the rest. In r²SCAN the Fermi level lies in or close to the valence band, so carriers bend the bands, by 0.11 eV between a depth of 8 Å and where the barrier is read. The learned potential PET-MAD searched over where each crystal ends and how the two lie, and r²SCAN relaxed 4 of its lowest structures. The lowest of those was taken, with chemical potentials in the middle of their range, but one that ends in Ga ties with it, and may have a very different barrier. Short anneals with that potential then found no lower arrangement of the same atoms. Er has its 4f shell in the core, and in that search the learned potential treated it as yttrium. The search may have missed a lower structure, and kept only abrupt ones, so any mixing or further reaction of the two crystals is left out. The structure wasn't compared with a measured one.", "definitions": "The segregation energy is that of the cell with In on the lowest site found at the interface, less that with it on the lowest found in one side's interior, both in place of Ga. It is negative where the dopant prefers the interface, which reaches from about 6.0 Å under the boundary to 2.9 Å over it. The boundary is the height at which GaAs, below, meets ErAs. The energies in sites count from that lowest site at the interface. Every cell is neutral and has one dopant, so in an interior too the dopants form a sheet. Its carriers can pass to the other side, 1 to 2 nm away, so that reference isn't a bulk crystal's at a set Fermi level. The shift is the doped cell's barrier for electrons less the clean cell's, from the electrostatic potential at the deep atoms of each side, so that it includes any band bending in the first 1 to 2 nm. The barrier for holes changes by as much the other way. A barrier lies between the Fermi level and a band edge of bulk GaAs, and is negative where the Fermi level is in that band. In was also tried in place of Er, with DFT only where the potential put that near the lowest. Sites that replace different atoms are compared at the chemical potentials that the crystals GaAs and ErAs set. It wasn't tried in place of As or as an interstitial, where it may lie lower.", "warnings": ["HSE06 had a coarse k-mesh here, on which other contacts' shifts were up to about 0.1 eV off.", "Some of these results are doubtful; see the notes after them."], "dopant_density_in_1e14_per_cm2": 1.56, "segregation_energy_eV": {"from the interior of GaAs": {"r2SCAN": -0.21, "HSE06": -0.2}}, "electron_barrier_shift_eV": {"r2SCAN": 0.0, "HSE06": 0.01}, "lowest_site_at_the_interface": {"relaxed_in": "r2SCAN", "place": "the fourth atomic layer of GaAs", "sort": "in place of Ga", "height_over_the_boundary_A": -5.5, "neighbours": "4 As at 2.62 to 2.63 Å", "replaces_atom": 77}, "barriers_eV": {"r2SCAN": {"clean": {"for electrons": 0.99, "for holes": -0.03}, "doped": {"for electrons": 0.99, "for holes": -0.03}}, "HSE06": {"clean": {"for electrons": 1.33, "for holes": 0.02}, "doped": {"for electrons": 1.34, "for holes": 0.01}}}, "at_a_lower_density_in_r2SCAN": {"dopant_density_in_1e14_per_cm2": 0.78, "segregation_energy_eV": {"from the interior of GaAs": -0.21}, "electron_barrier_shift_eV": 0.0, "neighbours_at_the_interface": "4 As at 2.63 Å"}, "sites": [{"relaxed_in": "r2SCAN", "place": "the interior of GaAs", "sort": "in place of Ga", "height_over_the_boundary_A": -14.1, "neighbours": "4 As at 2.59 Å", "replaces_atom": 39, "counts_as_the_interface": false, "energy_eV": {"r2SCAN": 0.21, "HSE06": 0.2}}, {"relaxed_in": "r2SCAN", "place": "the sixth atomic layer of GaAs", "sort": "in place of Ga", "height_over_the_boundary_A": -8.5, "neighbours": "4 As at 2.58 to 2.60 Å", "replaces_atom": 43, "counts_as_the_interface": false, "energy_eV": {"r2SCAN": 0.2}}, {"relaxed_in": "r2SCAN", "place": "the fourth atomic layer of GaAs", "sort": "in place of Ga", "height_over_the_boundary_A": -5.8, "neighbours": "4 As at 2.55 to 2.56 Å", "replaces_atom": 72, "counts_as_the_interface": true, "energy_eV": {"r2SCAN": 0.4}, "electron_barrier_shift_eV": {"r2SCAN": -0.01}}, {"relaxed_in": "r2SCAN", "place": "the fourth atomic layer of GaAs", "sort": "in place of Ga", "height_over_the_boundary_A": -5.5, "neighbours": "4 As at 2.62 to 2.63 Å", "replaces_atom": 77, "counts_as_the_interface": true, "energy_eV": {"r2SCAN": 0.0, "HSE06": 0.0}, "electron_barrier_shift_eV": {"r2SCAN": 0.0, "HSE06": 0.01}}, {"relaxed_in": "r2SCAN", "place": "the second atomic layer of GaAs", "sort": "in place of Ga", "height_over_the_boundary_A": -2.7, "neighbours": "4 As at 2.61 to 2.63 Å", "replaces_atom": 74, "counts_as_the_interface": true, "energy_eV": {"r2SCAN": 0.09, "HSE06": 0.08}, "electron_barrier_shift_eV": {"r2SCAN": 0.0, "HSE06": 0.0}}], "change_in_an_electrons_potential_energy": {"about": "In r²SCAN, with the dopant on that lowest site: the median over the other atoms in slices of 4 Å, against the deep atoms of GaAs.", "height_over_the_boundary_A": [-29, -25, -22, -18, -14, -10, -6, -2, 1, 6, 10, 14], "eV": [0.0, 0.0, 0.0, 0.0, 0.0, -0.01, -0.04, -0.04, 0.0, 0.01, 0.0, 0.0]}, "structures": {"about": "Cartesian positions in Å, both relaxed in r²SCAN. The doped one has the lowest site at the interface, and began from PET-MAD's relaxed structure. Atoms count from 1.", "cell": [[8.0141, 0.0, 0.0], [0.0, 8.0141, 0.0], [0.0, 0.0, 59.6253]], "boundary_z": 37.29, "held_atoms": [1, 2, 8, 9, 15, 16, 22, 23, 29, 30, 31, 32, 33, 34, 113, 114, 121, 122, 129, 130, 137, 138], "clean": ["As 4.004 6.075 7.397", "Ga 6.181 2.032 9.004", "As 6.007 4.030 10.416", "Ga 8.011 8.000 11.833", "As 8.011 2.010 13.235", "Ga 2.009 6.019 14.669", "As 2.000 0.008 16.087", "As 4.004 1.878 7.784", "Ga 5.834 6.039 9.004", "As 6.007 0.023 10.416", "Ga 8.011 4.034 11.834", "As 8.011 6.018 13.265", "Ga 1.991 2.012 14.669", "As 2.000 4.015 16.087", "As 8.010 5.882 7.784", "Ga 1.827 2.024 9.002", "As 2.000 4.023 10.414", "Ga 4.003 0.026 11.834", "As 4.003 2.010 13.265", "Ga 5.998 6.018 14.665", "As 6.007 0.007 16.082", "As 8.010 2.061 7.396", "Ga 2.174 6.031 9.002", "As 2.000 0.016 10.414", "Ga 4.003 3.993 11.833", "As 4.002 6.017 13.234", "Ga 6.016 2.011 14.665", "As 6.007 4.014 16.082", "H 4.010 4.567 7.264", "H 4.009 0.514 7.143", "H 4.001 2.666 6.505", "H 8.004 4.514 7.150", "H 0.000 6.662 6.500", "H 8.004 0.553 7.273", "Ga 4.006 4.012 17.502", "As 4.007 6.018 18.917", "Ga 6.008 2.011 20.344", "As 6.007 4.014 21.764", "Ga 0.007 0.006 23.172", "As 0.014 2.010 24.587", "Ga 2.000 6.017 26.042", "As 2.000 0.006 27.472", "Ga 4.054 4.013 28.843", "Ga 4.006 0.010 17.502", "As 4.007 2.011 18.921", "Ga 6.006 6.018 20.344", "As 6.007 0.007 21.764", "Ga 0.007 4.014 23.172", "As 0.014 6.017 24.588", "Ga 2.000 2.010 26.042", "As 2.000 4.013 27.472", "Ga 4.054 0.006 28.843", "Ga 8.008 4.017 17.502", "As 8.007 6.018 18.921", "Ga 1.999 2.011 20.329", "As 2.000 4.014 21.743", "Ga 3.993 0.007 23.172", "As 3.986 2.010 24.588", "Ga 6.007 6.017 25.972", "As 6.007 0.006 27.374", "Ga 7.960 4.013 28.844", "Ga 8.008 0.005 17.502", "As 8.007 2.011 18.917", "Ga 2.001 6.018 20.329", "As 2.000 0.007 21.742", "Ga 3.993 4.014 23.172", "As 3.986 6.017 24.587", "Ga 6.007 2.010 25.972", "As 6.007 4.013 27.374", "Ga 7.960 0.006 28.844", "As 7.930 6.017 30.259", "Ga 2.000 2.009 31.519", "As 1.999 4.013 32.863", "Ga 3.802 0.005 34.507", "As 3.252 2.009 35.857", "As 4.084 6.017 30.259", "Ga 6.007 2.009 31.838", "As 6.006 4.013 33.315", "Ga 0.196 0.005 34.507", "As 0.739 2.009 35.859", "Er 7.997 6.015 38.702", "As 5.990 0.005 38.683", "Er 5.990 4.012 41.566", "As 3.986 6.016 41.634", "Er 3.983 6.015 38.702", "As 1.983 0.004 38.810", "Er 1.983 4.012 41.625", "As 7.994 6.016 41.633", "As 7.930 2.010 30.259", "Ga 2.000 6.016 31.519", "As 1.999 0.006 32.863", "Ga 3.802 4.013 34.507", "As 3.252 6.016 35.857", "As 4.084 2.010 30.259", "Ga 6.007 6.016 31.838", "As 6.006 0.006 33.315", "Ga 0.196 4.012 34.507", "As 0.739 6.016 35.859", "Er 7.997 2.008 38.702", "As 5.990 4.012 38.683", "Er 5.990 0.006 41.566", "As 3.986 2.009 41.634", "Er 3.982 2.008 38.702", "As 1.983 4.012 38.810", "Er 1.983 0.005 41.625", "As 7.994 2.009 41.633", "Er 7.988 6.016 44.492", "As 5.989 0.005 44.500", "Er 5.988 4.013 47.381", "As 3.984 6.017 47.388", "Er 3.984 2.010 50.260", "As 1.980 4.013 50.283", "Er 1.979 0.007 53.125", "As 7.990 2.010 53.125", "Er 7.989 2.009 44.491", "As 5.989 4.012 44.500", "Er 5.989 0.006 47.381", "As 3.985 2.009 47.388", "Er 3.984 6.017 50.259", "As 1.980 0.006 50.283", "Er 1.979 4.014 53.125", "As 7.990 6.017 53.125", "Er 3.989 6.016 44.491", "As 1.982 0.005 44.519", "Er 1.981 4.013 47.390", "As 7.992 6.016 47.388", "Er 7.990 2.009 50.259", "As 5.987 4.013 50.280", "Er 5.986 0.007 53.125", "As 3.983 2.010 53.125", "Er 3.989 2.009 44.492", "As 1.982 4.012 44.519", "Er 1.981 0.006 47.390", "As 7.992 2.010 47.388", "Er 7.990 6.017 50.260", "As 5.987 0.006 50.280", "Er 5.986 4.014 53.125", "As 3.983 6.017 53.125"], "doped": ["As 4.004 6.075 7.255", "Ga 6.181 2.032 8.862", "As 6.007 4.030 10.276", "Ga 8.011 8.001 11.694", "As 8.011 2.010 13.098", "Ga 2.009 6.019 14.532", "As 2.000 0.008 15.951", "As 4.004 1.878 7.643", "Ga 5.834 6.039 8.863", "As 6.007 0.023 10.276", "Ga 8.011 4.034 11.696", "As 8.011 6.018 13.128", "Ga 1.991 2.012 14.533", "As 2.000 4.017 15.951", "As 8.010 5.882 7.643", "Ga 1.827 2.024 8.860", "As 2.000 4.023 10.275", "Ga 4.003 0.027 11.695", "As 4.003 2.011 13.129", "Ga 5.998 6.019 14.530", "As 6.007 0.008 15.948", "As 8.010 2.061 7.254", "Ga 2.174 6.031 8.861", "As 2.000 0.017 10.275", "Ga 4.003 3.993 11.694", "As 4.003 6.017 13.097", "Ga 6.016 2.012 14.531", "As 6.007 4.016 15.948", "H 4.010 4.567 7.123", "H 4.009 0.514 7.001", "H 4.001 2.666 6.364", "H 8.004 4.514 7.009", "H 0.000 6.662 6.359", "H 8.004 0.553 7.132", "Ga 4.005 4.014 17.369", "As 4.006 6.019 18.787", "Ga 6.008 2.012 20.207", "As 6.006 4.011 21.630", "Ga 0.002 0.013 23.044", "As 0.009 2.012 24.470", "Ga 1.999 6.019 25.881", "As 1.998 -0.015 27.327", "Ga 4.033 4.036 28.721", "Ga 4.005 0.010 17.369", "As 4.005 2.012 18.787", "Ga 6.005 6.019 20.215", "As 6.006 0.013 21.630", "Ga 0.002 4.011 23.044", "As 0.002 6.019 24.452", "Ga 1.999 2.012 25.924", "As 1.998 4.039 27.327", "Ga 4.033 -0.012 28.721", "Ga 8.009 4.019 17.369", "As 8.008 6.019 18.791", "Ga 1.998 2.012 20.200", "As 1.999 4.013 21.618", "Ga 3.996 0.013 23.044", "As 3.989 2.012 24.471", "Ga 6.006 6.019 25.856", "As 6.006 0.003 27.269", "Ga 7.978 4.037 28.722", "Ga 8.009 0.005 17.369", "As 8.008 2.012 18.783", "Ga 2.001 6.019 20.204", "As 1.999 0.011 21.618", "Ga 3.996 4.011 23.044", "As 3.996 6.019 24.451", "Ga 6.006 2.012 25.866", "As 6.006 4.021 27.269", "Ga 7.978 -0.012 28.722", "As 7.931 6.019 30.181", "Ga 1.998 2.012 31.442", "As 1.997 4.015 32.809", "Ga 3.780 -0.009 34.488", "As 3.252 2.012 35.831", "As 4.079 6.019 30.180", "In 6.005 2.012 31.786", "As 6.004 4.108 33.357", "Ga 0.213 -0.009 34.487", "As 0.739 2.012 35.830", "Er 8.003 6.018 38.694", "As 5.995 0.009 38.675", "Er 5.994 4.014 41.558", "As 3.990 6.018 41.628", "Er 3.988 6.018 38.695", "As 1.988 0.008 38.803", "Er 1.987 4.015 41.617", "As 7.997 6.018 41.628", "As 8.008 2.012 30.089", "Ga 1.998 6.019 31.456", "As 1.997 0.009 32.810", "Ga 3.780 4.032 34.488", "As 3.243 6.019 35.857", "As 4.002 2.012 30.089", "Ga 6.004 6.019 31.780", "As 6.004 -0.084 33.358", "Ga 0.213 4.033 34.487", "As 0.748 6.019 35.857", "Er 8.005 2.011 38.686", "As 5.995 4.014 38.675", "Er 5.994 0.008 41.558", "As 3.990 2.011 41.625", "Er 3.986 2.011 38.687", "As 1.988 4.015 38.803", "Er 1.987 0.008 41.617", "As 7.998 2.011 41.624", "Er 7.992 6.018 44.486", "As 5.992 0.008 44.494", "Er 5.990 4.014 47.377", "As 3.987 6.018 47.384", "Er 3.985 2.011 50.258", "As 1.981 4.014 50.281", "Er 1.979 0.007 53.125", "As 7.990 2.010 53.125", "Er 7.992 2.011 44.484", "As 5.992 4.014 44.495", "Er 5.990 0.007 47.377", "As 3.987 2.011 47.384", "Er 3.985 6.018 50.258", "As 1.981 0.007 50.281", "Er 1.979 4.014 53.125", "As 7.990 6.017 53.125", "Er 3.992 6.018 44.486", "As 1.985 0.008 44.514", "Er 1.983 4.014 47.386", "As 7.994 6.018 47.384", "Er 7.991 2.011 50.258", "As 5.988 4.014 50.278", "Er 5.986 0.007 53.125", "As 3.983 2.010 53.125", "Er 3.992 2.011 44.485", "As 1.985 4.015 44.514", "Er 1.983 0.007 47.386", "As 7.994 2.011 47.383", "Er 7.991 6.018 50.258", "As 5.988 0.007 50.278", "Er 5.986 4.014 53.125", "As 3.983 6.017 53.125"]}, "notes_on_the_results": {"warnings": ["In r²SCAN the Fermi level of the clean and doped cells lies at or past a band edge of GaAs. Carriers then limit the shift, which depends on the method's gap and the slab's thickness.", "In HSE06 the Fermi level of the clean and doped cells lies at or past a band edge of GaAs. Carriers then limit the shift, which depends on the method's gap and the slab's thickness."]}, "run_times": ["r²SCAN relaxation in our DFT code, 7 runs (138 atoms): 448 to 667 s each on 16 vCPUs (AMD EPYC).", "search of the dopant's sites with the learned potential PET-MAD (138 atoms): 170 s on 16 vCPUs (AMD EPYC).", "r²SCAN single point in our DFT code, 12 runs (2 to 138 atoms): 6 to 946 s each on 16 vCPUs (AMD EPYC).", "r²SCAN single point in our DFT code, 8 runs (138 to 276 atoms): 298 to 1,068 s each on 32 vCPUs (AMD EPYC).", "HSE06 single point in our DFT code, 4 runs (138 atoms): 4,563 to 8,641 s each on 60 vCPUs (Intel Xeon).", "r²SCAN relaxation in our DFT code, 3 runs (276 atoms): 595 to 887 s each on 32 vCPUs (AMD EPYC).", "r²SCAN band edges of a bulk crystal in our DFT code, 2 runs (2 atoms): 5 to 7 s each on 16 vCPUs (AMD EPYC).", "HSE06 band edges of a bulk crystal in our DFT code (2 atoms): 8 s on 16 vCPUs (AMD EPYC)."]}